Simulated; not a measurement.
{"material": "amorphous SiO₂/largely crystalline HfO₂ with an oxide layer of 50% Li and 50% U", "family": "dipole layers between amorphous silica and largely crystalline hafnia", "design": {"dopant": "Li", "codopant": "U", "share": 50}, "added_cations_1e14_per_cm2": {"Li": 3.63, "U": 3.63}, "method": "Learned potentials made this structure. NEP89 quenched the two films, and PET-MAD relaxed them, and then, with every mass set to 25 u, melted the middle of the stack at 5000 K, held it at 3200 K for 4.5 ps, cooled it to 1400 K in 9 ps and then to 100 K, and relaxed it. r²SCAN at 500 eV (PAW, Γ point, dipole correction) then relaxed it for up to 12 steps, towards 0.12 eV/Å. Atoms tagged 0 stayed where the potentials put them, and those tagged 2 moved as one body. The undoped stacks' and crystalline oxides' values were calculated beforehand in the DFT code, with the same PAW files. A threshold shift is the vacuum step of a blank, which is the same stack with a layer of HfO₂, less this stack's.", "check_against_measurements": "This method missed its check: for six elements, differences between mean shifts were 0.32 V off, where 0.25 was allowed and predicting no change gives 0.44. That supports a large change's direction, and not its size. The other quantities are unchecked. No measured shift was compared for Li. No measured shift was compared for U.", "limits": "There is no silicon channel, gate metal or fixed charge, and the layer was put at the interface by hand. The potentials have no explicit long-range electrostatics. PET-MAD's energies favour large dipoles more than r²SCAN's do, so it probably exaggerates differences between layers. The slab's free faces can set its gap. The melt's height is fixed by an assumed volume for each oxide, which the added thickness mostly repeats.", "note": "This is one small glass. Its step scatters from glass to glass by 0.6 to 1.2 V, depending on the layer, so only the mean of many is a prediction. A state's shares are as the DFT code divides it among the atoms, and another division would give other shares.", "zero_of_the_shifts": "The blank only adds HfO₂ to HfO₂, which should shift nothing, yet its vacuum step lies 0.26 ± 0.05 V from that of the stack with no layer, for an unknown cause. So the zero of these shifts is unsure by about that much, and those from the blank were mostly more negative than the measured ones.", "threshold_shift_of_all_cells_V": {"mean": -0.603, "standard_error": 0.077, "cells": 122, "mean_from_the_stack_with_no_layer": -0.338}, "r2SCAN": {"vacuum_step_hafnia_less_silica_eV": -0.578, "slab_gap_eV": 1.3, "highest_filled_state_shares": {"Si": 0.02, "O": 0.93, "Hf": 0.02, "Li": 0.01, "U": 0.01}, "lowest_empty_state_shares": {"Si": 0.0, "O": 0.1, "Hf": 0.0, "Li": 0.0, "U": 0.9}, "threshold_shift_V": -1.335, "largest_force_left_eV_per_angstrom": 0.118, "dopants": {"Li": {"effective_coordination_number": 3.23, "oxygen_bond_angstrom": 1.971, "share_of_its_oxygens_on_Si": 0.17, "share_of_its_oxygens_on_Hf": 0.42}, "U": {"effective_coordination_number": 4.22, "oxygen_bond_angstrom": 2.01, "share_of_its_oxygens_on_Si": 0.33, "share_of_its_oxygens_on_Hf": 0.33}}, "Si_O_Si_bridges": 43, "oxygens_on_one_Si": 10, "O_O_bonds": 0}, "structure_from_the_learned_potentials": {"cell_angstrom": [10.5, 10.5, 29.0], "elements": "Si Si O O O O Si Si O Si Si Si O O Si O O O O O Si Si Si O Si Si O O Si Si O Si O O O O O Si Si O O O O O O O O O O O Si O Si O O O Si O O O Si O O O O O O O O Si Si O O O O O O O O Hf Hf O Hf Hf O O Hf O O Hf Hf O O O Hf O O O O O O O Hf O O Hf Hf Hf Hf O O Hf Hf O O O Hf Hf O O O O O O Hf O O Hf Hf O O O O Hf O O Hf O O O Hf O Hf O O O O Li O O O Li O O O U O O Li O U O U O Li U", "tags": "0101000101110111110101010110000011101111000110111011010110100001100110101222221122222221122112121212111111122221122122211121221212122111112211111111111111111111111111", "positions_angstrom": [[0.085, 1.847, 6.24], [0.988, 8.087, 9.238], [5.733, 1.923, 8.902], [10.294, 4.888, 12.24], [9.48, 2.924, 5.608], [9.494, 8.159, 6.18], [8.336, 3.964, 6.235], [0.253, 9.174, 12.02], [6.788, 7.422, 5.95], [5.362, 1.021, 16.438], [6.988, 1.73, 9.908], [2.767, 10.244, 13.585], [6.843, 3.628, 5.661], [8.927, 4.227, 14.553], [4.856, 6.641, 10.745], [0.862, 2.513, 12.22], [6.128, 4.211, 14.703], [9.335, 10.04, 11.88], [8.656, 5.58, 6.131], [5.868, 5.447, 10.377], [0.212, 9.227, 6.531], [0.331, 3.711, 11.256], [4.4, 2.756, 8.507], [8.378, 5.524, 10.109], [8.275, 7.118, 6.612], [8.713, 7.03, 9.667], [1.055, 8.873, 10.641], [4.267, 8.167, 5.168], [3.259, 9.254, 5.919], [3.869, 7.798, 8.287], [1.657, 8.867, 5.807], [5.261, 3.991, 5.922], [8.065, 8.201, 10.624], [7.507, 5.265, 12.453], [0.144, 0.64, 18.19], [4.216, 2.88, 5.297], [4.127, 9.684, 12.85], [5.381, 8.666, 13.059], [2.118, 2.72, 13.285], [3.819, 3.34, 9.88], [1.594, 2.156, 5.691], [10.28, 0.24, 6.044], [2.362, 7.375, 8.715], [4.769, 7.806, 9.619], [1.347, 10.03, 12.815], [8.092, 7.309, 8.232], [9.782, 3.275, 10.14], [4.186, 2.109, 16.4], [7.096, 3.138, 10.772], [3.715, 9.208, 7.489], [7.211, 4.758, 10.956], [8.341, 1.495, 9.068], [5.203, 6.975, 5.847], [3.128, 3.727, 12.453], [8.313, 3.641, 7.816], [6.964, 0.336, 10.763], [7.807, 9.615, 11.443], [0.012, 2.103, 7.841], [10.322, 6.994, 9.49], [4.516, 6.73, 7.287], [3.172, 1.799, 5.968], [5.078, 5.465, 5.222], [3.427, 1.845, 7.579], [3.465, 5.855, 10.93], [1.538, 4.319, 10.395], [3.462, 0.288, 5.411], [4.916, 3.97, 7.534], [5.232, 7.384, 12.092], [6.865, 9.307, 12.744], [9.313, 2.744, 8.709], [3.051, 4.3, 10.928], [0.502, 9.185, 8.149], [2.612, 8.284, 17.91], [4.312, 4.269, 22.019], [1.836, 2.514, 23.777], [4.645, 6.018, 23.83], [9.895, 2.511, 23.831], [1.836, 6.016, 23.777], [5.678, 5.944, 19.737], [9.335, 6.015, 18.441], [3.202, 9.515, 22.304], [7.085, 9.517, 23.775], [5.79, 7.764, 23.405], [0.538, 4.261, 23.406], [4.312, 0.766, 22.02], [1.784, 7.766, 21.818], [0.537, 7.762, 23.405], [0.38, 5.993, 19.823], [5.517, 0.889, 18.138], [0.541, 0.762, 23.406], [8.453, 9.514, 22.303], [8.217, 4.104, 18.343], [6.708, 1.727, 15.877], [9.565, 0.763, 22.019], [4.108, 2.607, 18.404], [7.035, 7.762, 21.818], [0.247, 4.468, 17.765], [1.836, 9.514, 23.777], [2.944, 9.467, 20.161], [7.086, 6.017, 23.778], [0.398, 9.417, 19.977], [2.954, 0.792, 18.301], [6.713, 4.246, 19.735], [2.878, 6.117, 20.143], [8.199, 2.405, 20.183], [1.604, 7.731, 19.658], [1.658, 4.366, 19.645], [3.201, 6.018, 22.304], [5.787, 0.765, 23.406], [4.644, 9.515, 23.83], [7.082, 2.514, 23.775], [4.185, 9.603, 18.406], [9.464, 9.484, 18.591], [9.895, 6.012, 23.828], [1.785, 4.265, 21.82], [9.312, 2.614, 16.447], [8.452, 2.512, 22.305], [8.452, 6.013, 22.303], [4.642, 2.518, 23.832], [5.624, 9.571, 19.937], [7.744, 9.396, 15.998], [2.575, 9.445, 14.966], [9.562, 4.261, 22.02], [8.191, 9.52, 20.18], [3.202, 2.517, 22.303], [7.034, 0.764, 21.819], [2.908, 2.53, 20.186], [5.787, 4.266, 23.407], [9.461, 2.366, 18.488], [7.032, 4.266, 21.821], [8.185, 6.035, 20.134], [1.785, 0.767, 21.819], [9.563, 7.764, 22.016], [6.638, 7.722, 19.744], [5.604, 2.56, 19.966], [0.475, 2.62, 19.762], [6.796, 0.795, 19.751], [8.059, 7.3, 14.403], [4.313, 7.767, 22.017], [9.895, 9.512, 23.83], [1.57, 0.765, 19.709], [10.496, 9.07, 15.761], [0.088, 4.089, 15.759], [5.78, 3.885, 17.797], [2.908, 1.356, 13.607], [8.302, 5.772, 16.575], [0.083, 7.695, 18.004], [4.146, 5.886, 18.601], [1.525, 3.352, 14.646], [5.779, 6.223, 16.294], [8.027, 7.814, 18.218], [8.264, 0.879, 16.257], [0.187, 6.068, 15.099], [5.418, 7.983, 18.058], [2.765, 6.709, 15.654], [9.188, 6.03, 13.5], [8.182, 0.688, 18.223], [5.357, 7.981, 14.501], [8.97, 9.007, 14.46], [3.012, 4.262, 18.205], [7.163, 4.016, 16.192], [5.012, 9.938, 16.309], [6.65, 7.872, 16.237], [10.283, 7.857, 12.85], [4.515, 6.188, 14.799], [1.44, 7.927, 15.924]]}, "structure_after_r2SCAN": {"cell_angstrom": [10.5, 10.5, 29.0], "elements": "Si Si O O O O Si Si O Si Si Si O O Si O O O O O Si Si Si O Si Si O O Si Si O Si O O O O O Si Si O O O O O O O O O O O Si O Si O O O Si O O O Si O O O O O O O O Si Si O O O O O O O O Hf Hf O Hf Hf O O Hf O O Hf Hf O O O Hf O O O O O O O Hf O O Hf Hf Hf Hf O O Hf Hf O O O Hf Hf O O O O O O Hf O O Hf Hf O O O O Hf O O Hf O O O Hf O Hf O O O O Li O O O Li O O O U O O Li O U O U O Li U", "tags": "0101000101110111110101010110000011101111000110111011010110100001100110101222221122222221122112121212111111122221122122211121221212122111112211111111111111111111111111", "positions_angstrom": [[0.085, 1.847, 6.24], [0.998, 8.1, 9.245], [5.733, 1.923, 8.902], [10.296, 4.855, 12.262], [9.48, 2.924, 5.608], [9.494, 8.159, 6.18], [8.336, 3.964, 6.235], [0.274, 9.132, 12.027], [6.788, 7.422, 5.95], [5.536, 1.055, 16.61], [6.988, 1.751, 9.924], [2.798, 10.158, 13.695], [6.843, 3.628, 5.661], [9.014, 4.255, 14.677], [4.843, 6.641, 10.8], [0.839, 2.47, 12.271], [6.248, 4.254, 14.912], [9.38, 10.037, 11.912], [8.656, 5.58, 6.131], [5.886, 5.475, 10.434], [0.212, 9.227, 6.531], [0.334, 3.667, 11.286], [4.4, 2.756, 8.507], [8.389, 5.564, 10.16], [8.275, 7.118, 6.612], [8.715, 7.06, 9.675], [1.089, 8.905, 10.643], [4.267, 8.167, 5.168], [3.259, 9.254, 5.919], [3.869, 7.798, 8.287], [1.657, 8.867, 5.807], [5.261, 3.991, 5.922], [8.076, 8.257, 10.599], [7.541, 5.247, 12.52], [0.301, 0.674, 18.372], [4.216, 2.88, 5.297], [4.186, 9.67, 12.967], [5.442, 8.64, 13.144], [2.095, 2.665, 13.341], [3.83, 3.338, 9.888], [1.594, 2.156, 5.691], [10.28, 0.24, 6.044], [2.362, 7.375, 8.715], [4.737, 7.785, 9.647], [1.379, 9.839, 12.948], [8.092, 7.309, 8.232], [9.794, 3.265, 10.145], [4.335, 2.113, 16.58], [7.108, 3.167, 10.777], [3.715, 9.208, 7.489], [7.23, 4.784, 11.002], [8.335, 1.504, 9.072], [5.203, 6.975, 5.847], [3.138, 3.617, 12.482], [8.313, 3.641, 7.816], [6.996, 0.377, 10.817], [7.839, 9.637, 11.472], [0.012, 2.103, 7.841], [10.327, 7.02, 9.506], [4.516, 6.73, 7.287], [3.172, 1.799, 5.968], [5.078, 5.465, 5.222], [3.427, 1.845, 7.579], [3.478, 5.813, 11.019], [1.554, 4.276, 10.45], [3.462, 0.288, 5.411], [4.916, 3.97, 7.534], [5.221, 7.393, 12.145], [6.908, 9.285, 12.768], [9.313, 2.744, 8.709], [3.067, 4.254, 10.978], [0.502, 9.185, 8.149], [2.778, 8.307, 18.088], [4.456, 4.307, 22.209], [1.979, 2.552, 23.966], [4.788, 6.057, 24.02], [10.038, 2.55, 24.021], [1.979, 6.054, 23.967], [5.84, 5.991, 19.91], [9.503, 6.045, 18.615], [3.345, 9.554, 22.493], [7.228, 9.556, 23.965], [5.933, 7.803, 23.595], [0.682, 4.299, 23.596], [4.456, 0.805, 22.21], [1.928, 7.805, 22.008], [0.681, 7.801, 23.595], [0.528, 6.026, 20.012], [5.673, 0.892, 18.307], [0.684, 0.8, 23.596], [8.596, 9.553, 22.493], [8.383, 4.151, 18.525], [6.872, 1.81, 16.08], [9.708, 0.802, 22.208], [4.269, 2.638, 18.586], [7.178, 7.8, 22.008], [0.459, 4.596, 17.872], [1.979, 9.552, 23.966], [3.099, 9.496, 20.339], [7.23, 6.056, 23.968], [0.55, 9.457, 20.163], [3.116, 0.815, 18.494], [6.873, 4.287, 19.928], [3.031, 6.164, 20.323], [8.35, 2.438, 20.357], [1.756, 7.764, 19.861], [1.824, 4.411, 19.826], [3.344, 6.056, 22.494], [5.931, 0.803, 23.596], [4.787, 9.553, 24.02], [7.226, 2.552, 23.965], [4.335, 9.633, 18.622], [9.62, 9.517, 18.783], [10.039, 6.051, 24.018], [1.928, 4.304, 22.01], [9.451, 2.698, 16.622], [8.595, 2.55, 22.494], [8.595, 6.051, 22.493], [4.785, 2.557, 24.022], [5.772, 9.596, 20.132], [7.941, 9.45, 16.086], [2.701, 9.345, 15.084], [9.706, 4.299, 22.21], [8.339, 9.546, 20.355], [3.345, 2.556, 22.493], [7.178, 0.803, 22.009], [3.053, 2.558, 20.36], [5.93, 4.305, 23.597], [9.596, 2.383, 18.666], [7.175, 4.305, 22.01], [8.336, 6.087, 20.305], [1.928, 0.806, 22.008], [9.706, 7.802, 22.206], [6.814, 7.754, 19.922], [5.759, 2.584, 20.143], [0.622, 2.684, 19.901], [6.946, 0.824, 19.941], [8.179, 7.298, 14.526], [4.457, 7.805, 22.207], [10.038, 9.551, 24.02], [1.722, 0.813, 19.894], [10.678, 9.016, 15.881], [0.205, 4.162, 15.896], [5.95, 3.931, 17.992], [2.824, 1.276, 13.713], [8.566, 5.775, 16.719], [0.257, 7.736, 18.18], [4.293, 5.924, 18.799], [1.538, 3.354, 14.694], [6.014, 6.268, 16.47], [8.19, 7.858, 18.355], [8.44, 0.946, 16.398], [0.319, 6.099, 15.093], [5.602, 8.043, 18.202], [2.907, 6.618, 15.941], [9.248, 6.004, 13.563], [8.333, 0.711, 18.39], [5.493, 7.955, 14.597], [9.176, 8.965, 14.609], [3.204, 4.304, 18.406], [7.309, 4.08, 16.378], [5.251, 9.964, 16.417], [6.794, 7.978, 16.376], [10.242, 7.773, 12.752], [4.689, 6.192, 15.059], [1.599, 7.875, 16.156]]}, "run_times": ["melt and quench of 2 cells with the learned potential PET-MAD, 64 runs (166 atoms): 2,204 to 5,526 s each on 4 vCPUs (AMD EPYC, Intel Xeon).", "r²SCAN relaxation, 127 runs (166 atoms): 460 to 5,782 s each on 16 vCPUs (AMD EPYC, Intel Xeon).", "HSE06 single point, 4 runs (166 atoms): 668 to 1,312 s each on 16 vCPUs (AMD EPYC, Intel Xeon)."]}